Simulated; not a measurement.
{"formula": "WB", "space_group": "Cmcm", "property": "core-level binding energy in X-ray photoemission", "of": {"line": "W 4f7/2"}, "method": {"name": "HSE06 without the valence electrons' spin–orbit coupling, with a core electron lifted to the Fermi level on one atom in a supercell of 48 atoms, and the valence electrons relaxed (ΔSCF)", "program": "dft", "known_error": "In our tests without moments, this calculation in HSE06 put 15 measured lines of elements past Ti too low by 0.4 to 2.8 eV, so only differences between one element's crystals should be set against measurements."}, "notes": ["The energies are the calculation's own, with no measured line to set their scale. In the supercell, the DFT code's search for a lower state of the electrons was off. Satellites, vibrations and surfaces are left out.", "The remaining notes are on the crystal's structure and ground state.", "A real form can lie above another if it is made at high pressure or temperature. DFT can also misrank two forms, as r²SCAN puts rutile above anatase, and hcp Co above bcc."], "values": {"binding_energy_from_the_fermi_level_eV": 31.71, "counted_from": "the Fermi level"}, "structure": {"cell": {"a": 3.161, "b": 8.456, "c": 3.096}, "sites": [["W", "4c", 0, 0.1446, 0.25], ["B", "4c", 0, 0.4387, 0.25]], "relaxed_in": "r²SCAN", "starting_structure": "a calculated one from the Materials Project"}, "ground_state": {"method": "r²SCAN", "program": "dft", "energy_above_hull_meV_per_atom": 15, "magnetic_order": "none"}, "notes_on_the_results": {"notes": ["The same calculation in plain r²SCAN gives 32.32 eV. Part of that difference is the core's own, and alike in all of the element's crystals.", "The remaining notes are on the crystal's structure and ground state.", "The crystal lies 15 meV per atom above another structure of this formula, a measured one (COD 9008954) in space group I4_1/amd."]}, "run_times": {"this_property": ["HSE06 single point (4 atoms, 576 k-points): 20 s on 16 vCPUs (AMD EPYC).", "HSE06 ΔSCF core-level binding energy from a ground state and a spin-polarised core-hole run (48 atoms, 48 k-points): 18 min on 32 vCPUs (AMD EPYC).", "r²SCAN single point (4 atoms, 576 k-points): 1 s on 4 vCPUs (AMD EPYC).", "r²SCAN ΔSCF core-level binding energy from a ground state and a spin-polarised core-hole run (48 atoms, 48 k-points): 2.3 min on 16 vCPUs (AMD EPYC).", "Together these used 10 vCPU-hours."]}}